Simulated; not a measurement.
{"property": "formation energy and charge levels of a defect in a 2D semiconductor or insulator", "host": "monolayer PdS₂ (pentagonal)", "formula": "PdS2", "defect": "a vacancy on a site of S", "symbol": "v_S", "series": ["Atoms on a site of S, in monolayer PdS₂, with what is put in changing", "Monolayers with a vacancy on the site of an anion, with the host changing"], "method": "Plane-wave PAW DFT in our DFT code, on a free-standing monolayer that repeats only in its plane, with no symmetry and no vibrations. r²SCAN+rVV10 made 82 rough relaxations in a cell of 48 sites at one k-point, from different sites, remade bonds, random moves and net spins, and from the lowest neutral shapes among 120 relaxations in the learned potential PET-MAD and in another. r²SCAN+rVV10 relaxed the lowest few at each charge in the main cell of 72 sites at Γ, and HSE06, which has no dispersion here, relaxed the lowest few of those, and each charge's shape at the next. r²SCAN+rVV10 also tried HSE06's lowest. rev-vdW-DF2 relaxed only r²SCAN+rVV10's lowest, or failing that HSE06's. Each of these three functionals has its own lattice, which is held. Forces were brought under 0.025 eV/Å. The charges from −2 to +2 were tried. The screened hybrid is a single point on HSE06's structure. It is r²SCAN with a share of exact exchange that follows the sheet's calculated screening, from 7% at short range to 100% at long range. Spin–orbit coupling is only in the values that name it, which are single points with any moment along the normal. Each listed charge's lowest state in the main cell was tested by our DFT code's search for lower electronic states. A charged cell is corrected to a lone defect by our own form of the dielectric-slab correction (after Komsa and others, Phys. Rev. X 4, 031044), with r²SCAN+rVV10's static polarisabilities and the far atoms' potentials. The large cell has 180 sites.", "lab_check_and_known_error": "This kind missed its lab check for levels, sites and ionisation energies, and passed it for the type of doping. The levels were measured by tunnelling in Mo and W dichalcogenides on substrates, while these sheets are free, and are themselves uncertain by 0.1 to 0.35 eV. With spin–orbit shifts added, HSE06's one-electron levels missed 21 measured depths by 0.30 eV on average (14% of the gap, against a mark of 10%), mostly by being shallower, and ordered 87% of clearly different pairs rightly. Its charge transition levels missed 12 by 0.29 eV (15%), the screened hybrid's by 0.27 (14%), and both ordered only 55% rightly. HSE06 had the measured type of doping in 24 of 26 cases, and the site, shape or spin in 10 of 14, some of them measured on thicker crystals, and two hosts' ionisation energies missed by 3% on average. Before doubtful measurements were set aside those were 25 of 29, 10 of 15 and, for three hosts, 6%. No formation energy was checked against a measurement. In r²SCAN+rVV10, and mostly in Mo and W dichalcogenides, a cell about twice as large moved formation energies and levels by 0.02 eV on average (under 1% of the mean energy or gap), though a shallow carrier's can move by 0.2. In that functional VASP repeated 49 formation energies to 0.02 eV on average (0.7% of their mean size), and 99 levels to under 0.01 eV (0.3% of the gap). In 59 cases from across this kind, a search with three times the starts found an HSE06 state that was over 0.1 eV lower (4% of a typical gap) at 10 of 195 charges, by up to 0.85 eV, though at none in a Mo or W dichalcogenide.", "definitions": "A defect counts as named while its guests stay near their sites and no other atom leaves its own by most of a bond. Other defects of the same atoms, such as swaps, weren't searched in full. Charge transition levels are thermodynamic, between the lowest shapes and spins found at each charge, and include the weakly screened energy of charging a sheet in vacuum. Of the band gaps, only the screened hybrid's and G₀W₀'s have that energy too, so a level just beyond another method's edge (a negative depth) can be inside a free sheet's gap. The screened hybrid's depths can be a few tenths of an eV too large, as its gap is mostly wider than G₀W₀'s and lacks spin–orbit coupling. A substrate or a dielectric would narrow the gap, and make donors and acceptors shallower. A carrier spreads over the cell if its mean weight on the outer half of the atoms is over 60% of that on all. A charge that is only such a carrier isn't counted, and a method that doesn't hold a charge has no value for its levels. A defect that is positive at mid-gap acts as a donor, and one that is negative as an acceptor, while a neutral one may still be a deep trap. There two charges are given where a level lies within 0.1 eV, and a neutral defect's spread carrier counts as given up. The screening length is 2π times the in-plane polarisability. One-electron levels are Kohn–Sham eigenvalues above that method's valence band, aligned by the far atoms with no charge correction. They're among the ten bands on either side of the last filled one, less those that spread over the cell. Without spin or spin–orbit coupling each holds two electrons. HSE06's solid reservoirs have r²SCAN+rVV10's cells, which are scaled to its own minimum unless they hold layers, chains or molecules. In a limit that is rich in one of the host's elements, the monolayer sets the other's, and no further compound is considered. A method in which the monolayer is unstable against its elements has no such limits. Heights count from the bent sheet, and nearest atoms are in Å from the defect's middle, with z along the normal. Moments are Hirshfeld's. A small v is a vacancy.", "notes": ["HSE06 suits metals poorly, so its formation energies that rest on metallic Pd are less sure, though the levels don't rest on that. In HSE06, r²SCAN+rVV10 and rev-vdW-DF2 that metal has a cohesion of about 3.0, 4.4 and 4.0 eV an atom.", "At the charge +2, HSE06 didn't hold a further hole at the defect.", "In HSE06 the charge -1 is stable over less than 0.15 eV, which is within the method's error."], "host_values": {"lattice_constants_Å": {"HSE06": [5.427, 5.524], "r²SCAN+rVV10": [5.407, 5.526], "rev-vdW-DF2": [5.435, 5.551]}, "bonds_in_HSE06_Å": {"S–S": [2.08], "Pd–S": [2.31, 2.32]}, "band_gap_eV": {"HSE06": 2.19, "screened hybrid": 2.76, "r²SCAN+rVV10": 1.44, "rev-vdW-DF2": 1.3, "r²SCAN+rVV10 with spin–orbit coupling": 1.41, "G₀W₀ from r²SCAN, on HSE06's structure": 2.49}, "valence_band_from_the_vacuum_eV": {"HSE06": -6.2, "screened hybrid": -6.53, "r²SCAN+rVV10": -5.75, "rev-vdW-DF2": -5.78, "r²SCAN+rVV10 with spin–orbit coupling": -5.75}, "static_screening_length_in_r²SCAN+rVV10_Å": 24.8, "formation_energy_eV_per_formula_unit": {"HSE06": -1.29, "r²SCAN+rVV10": -0.65, "rev-vdW-DF2": -0.58}}, "formation_energy_when_neutral_eV": {"from α-S": {"HSE06": 2.28, "r²SCAN+rVV10": 2.12, "rev-vdW-DF2": 2.03, "r²SCAN+rVV10 in the large cell": 2.11}, "S-rich": {"HSE06": 2.28, "r²SCAN+rVV10": 2.12, "rev-vdW-DF2": 2.03}, "Pd-rich": {"HSE06": 1.64, "r²SCAN+rVV10": 1.79, "rev-vdW-DF2": 1.74}}, "charge_with_the_Fermi_level_at_mid_gap": {"HSE06": "0", "screened hybrid": "0", "r²SCAN+rVV10": "0", "rev-vdW-DF2": "0"}, "charges_stable_within_the_gap": {"HSE06": [0, -1], "screened hybrid": [1, 0, -1]}, "charge_transition_levels": [{"transition": "(+1/0)", "from_the_vacuum_eV": {"HSE06": -6.43, "screened hybrid": -6.38, "r²SCAN+rVV10": -6.11, "rev-vdW-DF2": -6.14, "r²SCAN+rVV10 with spin–orbit coupling": -6.11}, "above_the_valence_band_eV": {"HSE06": -0.22, "screened hybrid": 0.15, "r²SCAN+rVV10": -0.36, "rev-vdW-DF2": -0.36, "r²SCAN+rVV10 with spin–orbit coupling": -0.36}, "below_the_conduction_band_eV": {"HSE06": 2.41, "screened hybrid": 2.61, "r²SCAN+rVV10": 1.79, "rev-vdW-DF2": 1.66, "r²SCAN+rVV10 with spin–orbit coupling": 1.78}}, {"transition": "(0/-1)", "from_the_vacuum_eV": {"HSE06": -4.16, "screened hybrid": -4.21, "r²SCAN+rVV10": -4.16, "rev-vdW-DF2": -4.33, "r²SCAN+rVV10 with spin–orbit coupling": -4.15, "r²SCAN+rVV10 in the large cell": -4.16}, "above_the_valence_band_eV": {"HSE06": 2.04, "screened hybrid": 2.32, "r²SCAN+rVV10": 1.6, "rev-vdW-DF2": 1.45, "r²SCAN+rVV10 with spin–orbit coupling": 1.59, "r²SCAN+rVV10 in the large cell": 1.6}, "below_the_conduction_band_eV": {"HSE06": 0.15, "screened hybrid": 0.43, "r²SCAN+rVV10": -0.16, "rev-vdW-DF2": -0.15, "r²SCAN+rVV10 with spin–orbit coupling": -0.18, "r²SCAN+rVV10 in the large cell": -0.16}}, {"transition": "(-1/-2)", "from_the_vacuum_eV": {"HSE06": -3.49, "screened hybrid": -3.63, "r²SCAN+rVV10": -3.6, "rev-vdW-DF2": -3.77, "r²SCAN+rVV10 with spin–orbit coupling": -3.6, "r²SCAN+rVV10 in the large cell": -3.6}, "above_the_valence_band_eV": {"HSE06": 2.71, "screened hybrid": 2.9, "r²SCAN+rVV10": 2.15, "rev-vdW-DF2": 2.01, "r²SCAN+rVV10 with spin–orbit coupling": 2.15, "r²SCAN+rVV10 in the large cell": 2.16}, "below_the_conduction_band_eV": {"HSE06": -0.52, "screened hybrid": -0.14, "r²SCAN+rVV10": -0.72, "rev-vdW-DF2": -0.71, "r²SCAN+rVV10 with spin–orbit coupling": -0.73, "r²SCAN+rVV10 in the large cell": -0.72}}], "agreement_of_the_methods": "HSE06, r²SCAN+rVV10 and rev-vdW-DF2 agree on the sign of the formation energy from the elements, and span 0.25 eV, or 11% of the largest. HSE06, screened hybrid, r²SCAN+rVV10 and rev-vdW-DF2 agree on its charge at mid-gap. From the vacuum, the 4 functionals' (+1/0) levels span 0.32 eV, or 15% of HSE06's gap. From the vacuum, the 4 functionals' (0/-1) levels span 0.17 eV, or 8% of HSE06's gap. From the vacuum, the 4 functionals' (-1/-2) levels span 0.28 eV, or 13% of HSE06's gap.", "states": [{"charge": 1, "method": "HSE06", "net_spin_μB": 1, "structure": "A site of S is empty, and around it Pd–Pd is 3.86 Å, against 3.87 Å in the perfect sheet and Pd–S is 2.92 and 3.14 Å, against 3.39 and 3.48 Å in the perfect sheet. The sheet bends by 0.1 Å across the cell.", "largest_moments_μB": ["S 0.63", "Pd 0.13", "Pd 0.12"], "one_electron_levels_in_the_gap_eV": {"HSE06": ["1.43: up, empty, 51% on S, 49% on Pd", "1.65: up, empty, 51% on S, 49% on Pd", "0.45: down, empty, 70% on S, 30% on Pd", "1.48: down, empty, 51% on S, 49% on Pd", "1.65: down, empty, 50% on Pd, 50% on S"], "r²SCAN+rVV10 with spin–orbit coupling": ["0.08: empty", "1.07 (×2): empty", "1.12 (×2): empty"]}, "charge_correction_eV": 0.7, "nearest_atoms": ["S -0.85 1.00 0.00", "Pd 2.05 0.67 -0.02", "Pd -0.61 -2.13 -0.07", "S 1.53 -2.69 0.61", "S 1.66 2.79 0.76", "Pd -3.16 0.55 0.11", "S 2.64 -1.51 -0.67", "Pd -0.50 3.30 0.16", "S -2.75 -1.57 -0.68"]}, {"charge": 0, "method": "HSE06", "net_spin_μB": 0, "structure": "A site of S is empty, and around it Pd–Pd is 3.78 Å, against 3.87 Å in the perfect sheet and Pd–S is 2.70 and 2.83 Å, against 3.39 and 3.48 Å in the perfect sheet. Of the host's atoms, these have drawn together: Pd–S from 3.39 to 2.70 Å.", "one_electron_levels_in_the_gap_eV": {"HSE06": ["0.12: filled, 71% on S, 29% on Pd", "1.89: empty, 51% on S, 49% on Pd", "1.96: empty, 50% on Pd, 50% on S"], "r²SCAN+rVV10 with spin–orbit coupling": ["0.11 (×2): filled", "1.17 (×2): empty", "1.25 (×2): empty"]}, "nearest_atoms": ["S 0.69 -0.80 0.23", "Pd 0.62 2.03 0.08", "Pd -2.01 -0.68 0.13", "S -1.53 2.65 -0.58", "S -1.63 -2.75 -0.71", "Pd 3.15 -0.53 -0.12", "S -2.64 1.51 0.75", "Pd 0.49 -3.26 -0.09", "S 2.76 1.54 0.68"]}, {"charge": -1, "method": "HSE06", "net_spin_μB": 1, "structure": "A site of S is empty, and around it Pd–Pd is 3.81 Å, against 3.87 Å in the perfect sheet and Pd–S is 2.72 and 3.28 Å, against 3.39 and 3.48 Å in the perfect sheet. Of the host's atoms, these have drawn together: Pd–S from 3.39 to 2.72 Å.", "largest_moments_μB": ["Pd 0.52", "S 0.12", "S 0.06", "S 0.05"], "one_electron_levels_in_the_gap_eV": {"HSE06": ["0.12 (×2): up, filled, 68% on S, 32% on Pd", "0.32: up, filled, 69% on S, 31% on Pd", "1.29: up, filled, 53% on S, 46% on Pd", "2.03: up, empty, 51% on Pd, 49% on S", "0.15: down, filled, 70% on S, 29% on Pd", "0.20: down, filled, 61% on S, 39% on Pd", "0.35: down, filled, 70% on S, 30% on Pd", "2.03: down, empty, 50% on Pd, 50% on S"], "r²SCAN+rVV10 with spin–orbit coupling": ["0.06 (×2): filled", "0.10 (×2): filled", "0.28: filled", "0.32: filled", "1.09: filled", "1.28 (×2): empty"]}, "charge_correction_eV": 0.72, "nearest_atoms": ["S -0.74 1.08 -0.23", "Pd 1.95 0.68 -0.06", "Pd -0.56 -2.19 -0.09", "S 1.56 -2.73 0.67", "S 1.57 2.77 0.75", "Pd -3.11 0.58 0.10", "S 2.63 -1.52 -0.62", "S -2.66 -1.48 -0.73", "Pd -0.52 3.39 0.11"], "next_states_found": [{"higher_by_eV": {"HSE06": 0.26}, "net_spin_μB": 1, "structure": "One Pd lies 0.92 Å inwards and 0.88 Å sideways from a site of S, with 3 S at 2.29, 2.35 and 2.52 Å and 1 Pd at 2.74 Å. A site of Pd is empty, and around it S–S is 3.28 and 3.57 Å, against 3.18 and 3.37 Å in the perfect sheet. Those two sites are 2.32 Å apart. The sheet bends by 0.2 Å across the cell."}]}, {"charge": -2, "method": "HSE06", "net_spin_μB": 0, "structure": "One Pd lies 0.82 Å inwards and 0.80 Å sideways from a site of S, with 3 S at 2.26, 2.38 and 2.58 Å and 1 Pd at 2.63 Å. A site of Pd is empty, and around it S–S is 3.30 and 3.51 Å, against 3.18 and 3.37 Å in the perfect sheet. Those two sites are 2.32 Å apart. The sheet bends by 0.2 Å across the cell.", "Bader_charges_e": ["Pd +0.18"], "one_electron_levels_in_the_gap_eV": {"HSE06": ["0.06: filled, 59% on S, 41% on Pd", "0.16: filled, 61% on S, 39% on Pd", "0.38: filled, 67% on S, 33% on Pd", "0.41: filled, 51% on S, 49% on Pd", "0.52: filled, 71% on S, 29% on Pd", "0.88: filled, 57% on S, 43% on Pd"], "r²SCAN+rVV10 with spin–orbit coupling": ["0.02 (×2): filled", "0.11 (×2): filled", "0.26 (×2): filled", "0.32 (×2): filled", "0.40 (×2): filled", "0.62 (×2): filled"]}, "charge_correction_eV": 2.86, "nearest_atoms": ["Pd 0.19 0.10 0.31", "S -0.54 -2.29 -0.32", "S -1.61 1.65 0.47", "S 2.11 -0.96 0.86", "Pd 1.48 2.39 0.15", "S -3.52 -1.00 1.02", "S -0.56 3.01 -0.64", "S -4.41 0.11 -0.45", "S 3.61 1.72 0.78", "Pd 4.20 -0.37 0.05", "S -1.70 -3.63 0.79", "Pd 1.57 -3.10 0.18"], "next_states_found": [{"higher_by_eV": {"HSE06": 0.64}, "net_spin_μB": 0, "structure": "A site of S is empty, and around it Pd–Pd is 3.67 Å, against 3.87 Å in the perfect sheet and Pd–S is 3.17 and 3.27 Å, against 3.39 and 3.48 Å in the perfect sheet. The sheet bends by 0.2 Å across the cell."}]}], "lowest_neutral_shapes_of_the_search": [{"method": "r²SCAN+rVV10, roughly, in the small cell", "above_the_lowest_eV": 0.0, "net_spin_μB": 0, "structure": "A site of S is empty, and around it Pd–Pd is 3.77 Å, against 3.87 Å in the perfect sheet and Pd–S is 2.69 and 2.86 Å, against 3.38 and 3.48 Å in the perfect sheet. Of the host's atoms, these have drawn together: Pd–S from 3.38 to 2.69 Å."}, {"method": "r²SCAN+rVV10, roughly, in the small cell", "above_the_lowest_eV": 0.85, "net_spin_μB": 0, "structure": "One Pd lies 0.24 Å along the normal and 1.26 Å sideways from a site of Pd, with 3 S at 2.30 (×2) and 2.45 Å and 1 Pd at 2.81 Å. From it, that site's other neighbours are 1 S at 3.66 Å. A site of S is empty, and around it Pd–S is 3.55 Å, against 3.48 Å in the perfect sheet. Those two sites are 2.33 Å apart. The sheet bends by 0.2 Å across the cell."}], "run_times": ["r²SCAN+rVV10 single point in our DFT code (48 atoms): 17 s on 4 vCPUs (AMD EPYC).", "r²SCAN+rVV10 rough relaxations of the search, up to eight in turn, in our DFT code, 20 runs (47 atoms): 55 to 1,368 s each on 4 vCPUs (AMD EPYC, Intel Xeon).", "relaxations with a learned potential, and not DFT (47 atoms): 12 s on one shared H100.", "relaxations with the learned potential PET-MAD, and not DFT (47 atoms): 92 s on 16 vCPUs (AMD EPYC).", "r²SCAN+rVV10 single point in our DFT code, 6 runs (71 to 72 atoms): 18 to 111 s each on 16 vCPUs (AMD EPYC, Intel Xeon).", "r²SCAN+rVV10 relaxation in our DFT code, 12 runs (71 atoms): 53 to 334 s each on 16 vCPUs (AMD EPYC, AMD EPYC 9755, Intel Xeon).", "HSE06 single point in our DFT code (72 atoms): 10 s on one H200.", "HSE06 relaxation in our DFT code, 8 runs (71 atoms): 10 to 25 s each on one H200.", "HSE06 relaxation in our DFT code, 4 runs (71 atoms): 107 to 237 s each on 16 vCPUs (AMD EPYC, AMD EPYC 9755, Intel Xeon).", "HSE06 search for a lower electronic state in our DFT code, 3 runs (71 atoms): 19 to 24 s each on one H200.", "r²SCAN+rVV10 search for a lower electronic state in our DFT code, 5 runs (71 atoms): 67 to 258 s each on 16 vCPUs (AMD EPYC, Intel Xeon).", "screened hybrid single point in our DFT code (72 atoms): 20 s on one H100.", "screened hybrid single point with a search for a lower electronic state in our DFT code, 3 runs (71 atoms): 25 to 62 s each on one H200.", "rev-vdW-DF2 single point in our DFT code (72 atoms): 16 s on 16 vCPUs (AMD EPYC).", "rev-vdW-DF2 relaxation with a search for a lower electronic state in our DFT code, 4 runs (71 atoms): 36 to 134 s each on 16 vCPUs (AMD EPYC, Intel Xeon).", "r²SCAN+rVV10 spin–orbit single point in our DFT code (72 atoms): 13 s on one H100.", "r²SCAN+rVV10 spin–orbit single point with a search for a lower electronic state in our DFT code, 3 runs (71 atoms): 15 to 20 s each on one H200.", "r²SCAN+rVV10 single point in our DFT code (180 atoms): 10 s on one H200.", "r²SCAN+rVV10 relaxation in our DFT code, 3 runs (179 atoms): 17 to 25 s each on one H200.", "HSE06 search for a lower electronic state in our DFT code (71 atoms): 1,709 s on 16 vCPUs (Intel Xeon).", "screened hybrid single point with a search for a lower electronic state in our DFT code (71 atoms): 329 s on 32 vCPUs (AMD EPYC).", "r²SCAN+rVV10 spin–orbit single point with a search for a lower electronic state in our DFT code (71 atoms): 93 s on 32 vCPUs (AMD EPYC).", "r²SCAN+rVV10 relaxation in our DFT code (179 atoms): 580 s on 32 vCPUs (Intel Xeon)."]}